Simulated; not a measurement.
{"fragment": "HCOOH", "formula": "CH2O2", "covered_by": "PF3*, 3 in the cell, or 2.9 a nm²", "face": "Ir(111)", "about": "Part of a network of reactions for the thermal atomic layer deposition of Ir on itself. The slab was cut from the crystal at rev-vdW-DF2's lattice (a = 3.859 Å), and is 11.1 Å thick, with its lowest 67% of atoms held. In rev-vdW-DF2's tests of this slab with Cl, CO and an adatom, a finer k-mesh than the energies' moved an energy of adsorption by up to 0.02 eV (1.0%), a wider cell (where the site was the same) by 0.05 eV (2.3%), and more held layers by 0.06 eV (2.9%), where the percentages are of those energies' mean size.", "method": "Plane-wave PAW DFT in our DFT code. rev-vdW-DF2 made the structures and vibrations, from starts that learned potentials proposed, and r²SCAN+rVV10, optB88-vdW and RPBE are single points on those structures. optB88-vdW is close kin to rev-vdW-DF2, so their agreement shows little. RPBE has no dispersion, so it binds large fragments too weakly, to the slab and to each other. A star marks what is adsorbed. Energies are electronic, with no zero-point energy unless they say so. PET-MAD ran with D3 dispersion. The slab is Ir96, with its lowest 64 atoms held, in a cell of 1.03 nm² by 27.5 Å, with a dipole correction. Its k-mesh is 2×2 shifted for structures and 3×3 shifted for energies, which are extrapolated from a Gaussian smearing of 0.2 eV. Each energy had a search for lower electronic states. rev-vdW-DF2's also tested for a magnet, and the other methods have spin only where it found one. In a bond or a structure the slab's atoms are marked (s) and the layer's (l), and z is from the slab's highest atom under the layer alone. Atoms count as bonded within 1.22 times the sum of their covalent radii plus 0.1 Å, and hollows of different stacking aren't told apart. Wavenumbers are with the slab held still, so by the reduced mass the stretch of a bond to one of its atoms is too low, by up to about half where that atom is much the lighter. The layer is held still too, so the stretch of a heavy atom's bond to one of its light atoms can be several times too low. The layer's copies are spectators, and whatever the equation names is added to them. Every structure has that same count, which stay whole on the slab but are arranged anew, and its energy is taken against the layer alone, as its own search arranged it, which needn't be the lowest way. What is added can squeeze the spectators into the rest of a small cell, which can cost more than on a wide face at this coverage. Only a metal atom that is added, bare or in a complex, may bond to spectators, and not if one of its ligands is their like. Any other bond to one counts as another species, and so as another step. Whether such a layer would form, or last at a process's temperature, isn't tested here.", "the_layer_alone_in_rev-vdW-DF2": {"copies_by_their_bonds": {"P to 1 Ir": 3}}, "known_errors": ["Against 9 binding energies of H, O and small molecules on Ru, Rh and Ir, derived from measurements, the mean absolute error was 0.33 eV (29% of the mean size) in rev-vdW-DF2, 0.49 (43%) in r²SCAN+rVV10, 0.33 (29%) in optB88-vdW and 0.29 (25%) in RPBE. In rev-vdW-DF2, all of them were too strong. RPBE's error is mostly that of NH₃ and two alkanes, which it binds too weakly or not at all. In rev-vdW-DF2, 7 differences between them of over 0.2 eV (0.61 on average) were 25% off, and 100% had the right sign. So rev-vdW-DF2 missed our pass mark (0.2 eV and 25%, with differences under 50% off and 85% right in sign). Trends between faces are barely tested. No measured case had a halogen, a precursor or a large ligand, or was on Mo or a compound.", "That check is of clean faces. Among spectators only two values were checked, water's binding among O on Ru and CO's barrier to burning among O on Rh (with 0.44 of a layer, against the measured 0.5), and the mean absolute error was 0.18 eV (20% of the mean size) in rev-vdW-DF2, 0.33 (37%) in r²SCAN+rVV10, 0.18 (21%) in optB88-vdW and 0.27 (30%) in RPBE. These are too few for a pass.", "A lower arrangement may exist. A fragment that is no step's reactant has seldom had such a start.", "Of 161 random states and tops on covered faces, a search twice as long from another seed found one lower by over 0.1 eV for 29 (18%), by 1.12 eV at most, and only a higher one for 25. It found one for 1 of the 2 that had none.", "In 14 random cases with no spin in the narrower cells, VASP's r²SCAN+rVV10 gave the saddles' heights over their two ends within 0.008 eV of this program's on average (1.0% of their mean size), and 0.04 eV at worst."], "search": "The learned potential PET-MAD relaxed 72 starts, and then 32 changes to the lowest. Some were set aside, as it broke up (5 starts). Another learned potential relaxed the lowest again. DFT relaxed 5 of the proposed structures.", "reaction": "HCOOH(g) → HCOOH*", "its_energy_eV": {"covered": {"rev-vdW-DF2": -0.76, "r²SCAN+rVV10": -0.96, "optB88-vdW": -0.81, "RPBE": 0.02, "range": "0.98 eV, 154% of their mean size (0.20 eV without RPBE)", "signs": "too near zero to tell"}, "clean": {"rev-vdW-DF2": -0.74, "r²SCAN+rVV10": -0.96, "optB88-vdW": -0.75, "RPBE": -0.06}}, "rise_from_the_clean_face_eV": {"rev-vdW-DF2": -0.02, "r²SCAN+rVV10": 0.0, "optB88-vdW": -0.06, "RPBE": 0.08, "range": "0.14 eV, of values near zero (0.06 eV without RPBE)", "signs": "differ, but only by RPBE's"}, "in_rev-vdW-DF2": {"bonded": "O to 1 Ir", "bonded_on_the_clean_face": "O to 1 Ir", "bonds_to_the_slab_Å": {"O1–Ir(s)": [2.18]}, "own_bonds_Å": {"O1–C2": 1.24, "C2–H3": 1.1, "C2–O4": 1.3, "O4–H5": 1.02}, "bader_charge_e": 0.03, "bader_charges_e": {"O1": -1.09, "C2": 1.57, "H3": 0.11, "O4": -1.09, "H5": 0.53}, "work_function_eV": {"the_layer_alone": 5.55, "with_it": 5.04}, "wavenumbers_cm-1": "67 85 96 162 260 272 664 679 974 1163 1312 1353 1587 2781 3017", "to_the_nearest_spectators_Å": ["O4–F(l) 3.18", "C2–F(l) 3.21", "O1–F(l) 3.37"], "structure_Å": "O1 0.00 0.00 2.01; C2 -0.77 0.32 2.92; H3 -0.46 0.15 3.97; O4 -1.96 0.85 2.82; H5 -2.19 0.99 1.83; Ir(s) -0.26 0.13 -0.15; F(l) -5.09 1.35 2.92; F(l) -0.39 3.51 2.93; F(l) -0.58 -3.20 2.90"}, "run_times": ["a search for a fragment's layers with the learned potential PET-MAD (128 atoms): 2,328 s on 16 vCPUs (AMD EPYC).", "anneals by molecular dynamics, and relaxations with a learned potential, and not DFT (108 atoms): 124 s on one shared H100.", "relaxations with a learned potential, and not DFT, 2 runs (108 to 113 atoms): 2 s each on one shared H100.", "rev-vdW-DF2 relaxation of a slab in our DFT code, 10 runs (108 to 113 atoms): 72 to 428 s each on 16 vCPUs (AMD EPYC, Intel Xeon).", "rev-vdW-DF2 single point on a slab in our DFT code, with a search for lower electronic states, 3 runs (108 to 113 atoms): 36 to 500 s each on 16 vCPUs (AMD EPYC).", "a search for a fragment's poses with the learned potential PET-MAD (101 atoms): 772 s on 16 vCPUs (AMD EPYC).", "a search for a fragment's poses among spectators with the learned potential PET-MAD (113 atoms): 489 s on 16 vCPUs (AMD EPYC).", "r²SCAN+rVV10 single point on a slab in our DFT code, with a search for lower electronic states, 2 runs (108 to 113 atoms): 253 to 358 s each on 16 vCPUs (AMD EPYC).", "optB88-vdW single point on a slab in our DFT code, with a search for lower electronic states, 2 runs (108 to 113 atoms): 64 to 122 s each on 16 vCPUs (AMD EPYC, Intel Xeon).", "RPBE single point on a slab in our DFT code, with a search for lower electronic states, 2 runs (108 to 113 atoms): 71 to 78 s each on 16 vCPUs (AMD EPYC).", "rev-vdW-DF2 force constants of an adsorbate by finite differences in our DFT code (113 atoms): 799 s on 16 vCPUs (AMD EPYC)."]}